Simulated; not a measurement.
{"formula": "HfN", "space_group": "P6_3/mmc", "property": "plasma frequency and Fermi velocity", "method": {"name": "r²SCAN", "program": "The DFT code and BoltzTraP2 26.3.1", "known_error": "In our tests on 28 metals, its plasma frequencies missed the measured ones by 13% in the median and were mostly too high, most of all in the magnets Fe and FeSn, at 1.7 and 2.6 times the measured."}, "notes": ["BoltzTraP2 interpolated the bands from 1127 irreducible k-points. The sums over the Fermi surface are at 300 K, without spin–orbit coupling. The plasma frequency is Drude's, unscreened. All electrons are taken to have one mean free path λ, which isn't calculated. Correlations that make electrons heavier are left out."], "values": {"plasma_frequency_eV": 2.55, "rms_fermi_velocity_1e5_m_per_s": 5.38, "resistivity_times_mean_free_path_1e-16_ohm_m2": 43.6, "lowest_plasma_frequency_eV": 2.09, "highest_plasma_frequency_eV": 3.28, "resistivity_times_mean_free_path_along_best_axis_1e-16_ohm_m2": 29.8, "resistivity_times_mean_free_path_along_worst_axis_1e-16_ohm_m2": 56.6}, "measured": ["Measured on HfN (Fm-3m): plasma energy 8.01 eV (film, 295 K, Drude-Lorentz fit to published optical spectra).", "Measured on HfN (Fm-3m): plasma energy 7.3 eV (film, 295 K, Drude-Lorentz fit to published optical spectra).", "Measured on HfN (Fm-3m): plasma energy 8.09 eV (film, 295 K, Drude-Lorentz fit to published optical spectra)."], "structure": {"cell": {"a": 3.17, "c": 10.685}, "sites": [["Hf", "2a", 0, 0, 0], ["Hf", "2c", "1/3", "2/3", 0.25], ["N", "4f", "1/3", "2/3", 0.6179]], "relaxed_in": "r²SCAN", "starting_structure": "a calculated one from the Open Quantum Materials Database"}, "ground_state": {"method": "r²SCAN", "program": "dft", "energy_above_hull_meV_per_atom": 0, "magnetic_order": "none"}, "notes_on_the_results": {"notes": ["The plasma frequency is 2.09 eV in the ab plane and 3.28 along c, with a root mean square of 2.55.", "The resistivity times λ is 56.6 × 10⁻¹⁶ Ω m² in the ab plane and 29.8 along c, with a harmonic mean of 43.6."]}, "run_times": {"this_property": ["r²SCAN single point with band energies, 2 runs (8 atoms, 576 k-points): 10 s (bands at 81 k-points) and 14 s (bands at 192 k-points) on 4 vCPUs (AMD EPYC).", "r²SCAN single point with band energies, 5 runs (8 atoms, 576 k-points): from 8 s (bands at 425 k-points) to 14 s (bands at 1,127 k-points) on 16 vCPUs (AMD EPYC), summing to 50 s.", "BoltzTraP2, band interpolation and Boltzmann transport, 4 runs (8 atoms, 4 bands): from 5 s (192 irreducible k-points) to 12 s (1,127 irreducible k-points) on 4 vCPUs (AMD EPYC), summing to 29 s.", "Together these used 17 vCPU-minutes."]}}